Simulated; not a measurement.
{"formula": "Zn4Si2O7(OH)2·H2O", "space_group": "Imm2", "property": "band gap", "method": {"name": "HSE06, without phonons or spin–orbit coupling, but for the values that name the coupling", "program": "dft"}, "notes": ["HSE06's band edges were sought on its k-mesh, at points where the ground state's bands lie at or near their edges, and where its own levels pointed to a narrower gap. So a place that symmetry doesn't fix is usually taken from those bands, and is only rough.", "Coordinates of k are in the reciprocal axes of the conventional cell."], "values": {"band_gap_eV": 5.23, "gap_type": "indirect", "valence_top_at": "near k = (0, 0.86, 0.4)", "conduction_bottom_at": "Γ", "least_direct_gap_eV": 5.46, "least_direct_gap_at": "Γ", "band_gap_with_spin_orbit_eV": 5.23}, "structure": {"cell": {"a": 8.423, "b": 10.719, "c": 5.089}, "sites": [["Zn", "8e", 0.2029, 0.1623, 0], ["H", "4c", 0.3778, 0, 0.1736], ["H", "4c", 0.411, 0, 0.6481], ["Si", "4d", 0, 0.1465, 0.507], ["O", "2a", 0, 0, 0.5937], ["O", "2b", 0, 0.5, 0.0269], ["O", "4c", 0.3042, 0, 0.0276], ["O", "4d", 0, 0.165, 0.191], ["O", "8e", 0.1599, 0.2061, 0.6343]], "relaxed_in": "r²SCAN", "starting_structure": "a measured one from the Crystallography Open Database"}, "ground_state": {"method": "r²SCAN", "program": "dft", "energy_above_hull_meV_per_atom": 14, "band_gap_eV": 3.84, "magnetic_order": "none"}, "notes_on_the_results": {"notes": ["Spin–orbit coupling doesn't change the gap in r²SCAN on this structure, and so is taken not to change HSE06's."], "on_the_method": {"known_error": "In our tests on crystals other than halides to which it gave 4 to 6 eV, HSE06 missed 14 measured band gaps by 0.4 eV on average, nearly always too narrow, and 28 edges of absorption by as much, either way."}}, "run_times": {"this_property": ["HSE06 single point with band energies (20 atoms, 32 k-points, bands at 2 k-points): 29 s on 16 vCPUs (AMD EPYC).", "r²SCAN+SOC single point with band energies (20 atoms, 45 k-points, with a search for the band edges over many further k-points): 39 s on 16 vCPUs (AMD EPYC).", "Together these used 18 vCPU-minutes.", "Of these, the runs added for a study of the band edges with spin–orbit coupling (methods run: r²SCAN+SOC) used 10 vCPU-minutes.", "A calculation may also rest on runs that weren't added for it."]}}